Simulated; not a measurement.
{"formula": "AgInAs2O7", "space_group": "C2/c", "property": "refractive index and optical absorption", "method": {"name": "r²SCAN by independent particles, moved to HSE06's gap, without excitons, local fields, phonons or spin–orbit coupling", "program": "dft", "known_error": "In our tests on 54 crystals with direct gaps over 1.2 eV, it missed the refractive index measured below the gap by 3% on average, while Abbe numbers were about a quarter too high, and absorption near the edge was often only half the measured."}, "notes": ["The onsets share the error of HSE06's gap. In our tests on 80 compounds of Cu or Ag, HSE06 missed the measured gap by 0.35 eV on average, and was usually too narrow.", "The remaining notes are on the crystal's structure and ground state.", "r²SCAN puts Cu's and Ag's filled d levels too high, so such a compound's gap is typically 0.8 to 1.5 eV too narrow, and can close."], "caution": "Some of these results are doubtful; see the notes after them.", "values": {"refractive_index_at_long_wavelengths": 1.81, "electronic_permittivity": 3.29, "refractive_index_at_589_nm": 1.84, "refractive_index_at_589_nm_by_polarisation": {"nearly perpendicular to the ab plane": 1.82, "at 8° from a": 1.85, "along b": 1.86}, "birefringence_at_long_wavelengths": 0.031, "birefringence_at_589_nm": 0.032, "abbe_number": 37, "onset_of_direct_absorption_at_1_per_μm_eV": 3.84, "onset_above_band_gap_eV": 1.0, "onset_of_direct_absorption_at_10_per_μm_eV": 5.54, "direct_absorption_at_589_nm_per_μm": 0, "efficiency_of_an_ideal_solar_cell_0.5_μm_thick_by_direct_absorption_percent": 1.1}, "structure": {"cell": {"a": 10.34, "b": 8.767, "c": 14.024, "beta": 109.82}, "sites": [["Ag", "8f", 0.088, 0.1465, 0.1194], ["In", "8f", 0.1395, 0.2676, 0.6412], ["As", "8f", 0.1244, 0.4587, 0.4233], ["As", "8f", 0.1701, 0.0803, 0.8672], ["O", "8f", 0.022, 0.4637, 0.6489], ["O", "8f", 0.0233, 0.0991, 0.8924], ["O", "8f", 0.0958, 0.2999, 0.4809], ["O", "8f", 0.177, 0.0932, 0.3195], ["O", "8f", 0.1944, 0.4006, 0.0176], ["O", "8f", 0.197, 0.2288, 0.8015], ["O", "8f", 0.2416, 0.4309, 0.3675]], "relaxed_in": "r²SCAN", "starting_structure": "a guess, made by putting other elements into another crystal's structure, and relaxing or resizing it with learned potentials"}, "ground_state": {"method": "r²SCAN", "program": "dft", "energy_above_hull_meV_per_atom": 0, "magnetic_order": "none"}, "notes_on_the_results": {"notes": ["Every transition is moved up by 1.34 eV, which makes the least direct gap 2.97 eV, as in HSE06. The band gap in HSE06 is 2.84 eV, and without phonons nothing is absorbed between the two.", "The transition across r²SCAN's least direct gap, at Γ, is forbidden or nearly so: its Kane energy 2|p|²/m is under 0.01 eV. The first transition at that point whose mean Kane energy is 1 eV or more lies 2.15 eV higher.", "Direct absorption that is under 1 per μm, but can still matter in a thick piece, begins at the least direct gap of 2.97 eV.", "Some polarisation reaches 1 per μm at 3.74 eV, and at 4.30 eV all of them do, a spread of 0.56 eV. The first polarisation lies along b and the last at 9° from c, 90° apart.", "Sunlight (AM1.5G) offers 2.8 mA/cm² above the band gap of 2.84 eV, of which a film 500 nm thick on a mirror, with no reflection at its front, absorbs 0.5 by direct transitions. With only the radiative loss of a perfect absorber with that gap, a film's efficiency would be 1.1%.", "Spin–orbit coupling, which is left out, narrows the band gap by 0.06 eV, and may move the onsets by as much."]}, "run_times": {"this_property": ["HSE06 single point with band energies (44 atoms, 30 k-points, bands at 4 k-points): 56 s on 32 vCPUs (Intel Xeon).", "r²SCAN single point with independent-particle optics (44 atoms, 30 k-points, 337 bands, k·p interpolation between the k-points): 65 s on 16 vCPUs (Intel Xeon).", "r²SCAN single point with independent-particle optics (44 atoms, 30 k-points, 1 k-point for the optics, 62 empty bands): 28 s on 16 vCPUs (Intel Xeon).", "Together these used 55 vCPU-minutes."]}}